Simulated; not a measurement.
{"formula": "C2H2CaO4", "space_group": "P4_32_12", "property": "Bader charges", "method": {"name": "r²SCAN+rVV10, with Bader's analysis of the density", "program": "our DFT code", "known_error": "In our tests on over 100 crystals, our DFT code's and VASP's mean charges of an element differed by 0.01 e in the median, and by about 0.3 e at most, in perchlorates, where our DFT code's match a calculation with all the electrons."}, "notes": ["A Bader charge is not an oxidation state: in a salt it's usually smaller, and in an alloy it also counts how the atoms share the space.", "Our own script averages the atoms' charges, and gives any maximum of the density on a bond between two like atoms of a non-metal or metalloid to those atoms.", "The remaining notes are on the crystal's structure and ground state.", "The gap in r²SCAN+rVV10 is typically 20 to 30% too narrow, by our tests."], "structure": {"cell": {"a": 6.793, "c": 8.912}, "sites": [["Ca", "4a", 0.211, 0.211, 0], ["H", "8b", 0.1086, 0.6733, 0.1855], ["C", "8b", 0.1806, 0.701, 0.0766], ["O", "8b", 0.0552, 0.2784, 0.245], ["O", "8b", 0.1251, 0.7843, 0.4612]], "relaxed_in": "r²SCAN+rVV10", "starting_structure": "a measured one from the Crystallography Open Database"}, "values": {"mean_charges_e": {"Ca": 1.68, "H": 0.08, "C": 1.71, "O": -1.32}, "mean_basin_volumes_Å3": {"Ca": 11.9, "H": 5.7, "C": 6.1, "O": 16.9}}, "ground_state": {"method": "r²SCAN+rVV10", "program": "our DFT code", "energy_above_hull_meV_per_atom": 147, "magnetic_order": "none"}, "run_times": {"this_property": ["Our DFT code, r²SCAN+rVV10 single point with Bader charges (36 atoms, 96 k-points): 28 s on 16 vCPUs (AMD EPYC)."]}}